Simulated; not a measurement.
{"subject": "A step of wet etching: the Si–P bond of SiH₂(OH)–PH₂, attacked in water by F⁻, with 3 further water molecules", "context": "The cluster is a free molecule that stands for one site of phosphorus-doped silicon, with no lattice to hold it. The etchant is met in ammonium fluoride and buffered HF. Clusters and etchants are crossed systematically, so this needn't be a workable etch, and one step's rate isn't a film's etch rate.", "cluster_smiles": "O[SiH2:1][PH2:2]", "etchant_smiles": "[F-:3]", "numbered_atoms": "1 is the centre, 2 leaves it, and 3 or an atom like it attacks. Protons on N, O, S and halogens are free to move, so the names are of the starting forms.", "total_charge": -1, "method": {"search": "A learned potential (OrbMol-v2), with a correction for the solvent that we fitted to DFT, searched at random for the complexes, intermediates and saddles, with protons passing directly or by way of the other molecules. It kept only paths on which the named etchant breaks the named bond, though a water may bind the centre too, and which leave the cluster's other bonds whole. So an attack by another of the molecules, on another bond or on a capping group may be faster. Most of that search ran on a quicker network that we taught to copy the potential, which then refined the lowest. All structures are closed shells, so no path by way of radicals, or of the solid's own electrons and holes, was searched.", "structures_and_vibrations": "B3LYP-D4 in PySCF, in a C-PCM continuum of water with SMD's radii (but at least 2 Å for metals), then converged the lowest candidates, followed each saddle downhill to both its ends by relaxations in short steps, and gave the vibrations, by differences of its forces. Its basis is def2-SVP on H to F, and def2-TZVP on heavier atoms without the main groups' f functions, with diffuse functions on N, chalcogens and halogens. Every structure, vibration and energy here is from DFT or beyond. ", "energies": "Final energies are single points by PySCF, in the def2-TZVPD basis with density fitting, in SMD's continuum of water at 25 °C, with SMD18's radii for Br and I and at least 2 Å for each metal. Elements past Kr have def2's scalar-relativistic core potentials, and there is no other relativity, no spin–orbit coupling and no counterpoise correction. The second continuum is C-PCM, with 1.2 times the van der Waals radii (1.32 Å for H, and at least 2.4 Å for metals) and no surface tensions. The values in a vacuum are on the same structures. There most ions with two or more negative charges don't bind their last electrons, which only the basis holds in. CCSD(T) is a composite estimate of its basis limit in a vacuum, with ωB97M-V's solvation energy added: Hartree–Fock in quadruple zeta, MP2's correlation extrapolated from triple and quadruple zeta (both by PySCF), and Psi4's DLPNO-CCSD(T) less its local MP2 in triple zeta, with its normal cut-offs, but for a tight one on pairs and looser ones on triples. The bases are jun-cc-pV(n+d)Z for H, B to F and Al to Cl, cc-pwCVnZ for the d block, and aug-cc-pwCVnZ less its highest diffuse shell for the heavier p block, with core potentials from Cu on. The d block's outer cores and the heavier p block's d shells are correlated, and other cores are frozen. On 14 small reactions of ours, the local approximation was 0.014 eV (0.6% of their mean size) from canonical CCSD(T) on average, and at most 0.04 eV (3%), and bound every complex a little too weakly.", "charges_and_bond_orders": "Charges, Wiberg's bond orders (both in intrinsic atomic orbitals) and frontier levels are ωB97M-V's in SMD. Atoms are numbered by their lines in that point's own structure, and angles are in degrees.", "free_energies": "A free energy adds to each method's energy the zero-point and thermal terms of a rigid rotor and harmonic oscillator, with Grimme's free-rotor entropy for soft modes, at 1 mol/L. Each state is the lowest arrangement that was found for it, with no symmetry number or entropy of conformers, so values are for one bond. Changes of conformer and of hydrogen bonds, the moves of protons away from an intermediate's centre or within the reactants' and products' complexes, and a metal's uptake of water are all taken to be fast.", "barriers_and_rates": "The barrier is the largest rise in free energy along the path, from the separate reactants, their complex, or any intermediate that is reached before that rise's top. B3LYP-D4, with estimated thermal terms, judges which minima off the path are so reached. But where such a minimum seemed deep enough to raise the barrier, and its way in lay within about 30 kJ/mol of that top, ωB97M-V at 25 °C settles it for all methods. Every method's barrier is along the path that is lowest by ωB97M-V, which needn't be its own lowest. Rates are Eyring's, with no tunnelling or recrossing. The continuum is that of pure water at 25 °C at every temperature, which is a rough stand-in for a hot or concentrated bath, and its own entropy is counted in the energy. Bringing molecules together costs a gas's entropy here, so a barrier from the separate reactants probably grows too fast with temperature, by roughly 15 kJ/mol in 100 K, and these rates give no reliable activation energy."}, "known_errors": "These calculations missed their check against measurements, in every method. On 31 measured rates of molecules in water, ωB97M-V's barriers are 13 kJ/mol (17%) off on average, which is over a hundredfold in rate. It orders 49 of 53 clearly different pairs of molecules' rates rightly, but its differences are about as far off as the measured ones are large. Against 19 etch rates of Si, Ge and their compounds, each taken as one site's barrier, it's 27 kJ/mol (30%) off, and orders only 16 of 21 clear pairs rightly, so it doesn't predict selectivities. Its 22 activation energies are 30 kJ/mol (51%) too low on average. No molecule tested an oxidation, fluoride's attack on Si, or any bond of Si or Ge but Si–O, and nothing tested HfO₂, ZrO₂, a low-k film or any III–V compound but AlN. In our own tests, three new searches in place of the one, with an earlier and less thorough way of following them up, moved 102 barriers by 4 kJ/mol (6%) on average, 13 of them by over 10, and by at most 26. Converging and vibrating the structures again in a triple-zeta basis on every atom moved 21 smaller cases' barriers by 1.2 kJ/mol (1.4%) on average, and by at most 4. The forces leave out the grid's response. Adding it, on a finer grid, moved 34 structures' free energies by 0.3 kJ/mol on average (0.4% of a typical barrier), and by at most 3.", "separate_reactants": {"about": "The zero of every level is the cluster alone at 1 mol/L, and the etchant together with its waters at 1 mol/L, each in the continuum.", "cluster": {"centre": "Si2", "centre's_charge": 1.01, "centre's_neighbours": [{"atoms": "Si2–P3", "group": "PH₂, which leaves", "length_ang": 2.26, "bond_order": 0.98, "charge": -0.17}, {"atoms": "Si2–O1", "group": "OH", "length_ang": 1.663, "bond_order": 0.74, "charge": -0.91, "hydrogen_bonds_accepted": 0, "angle_from_the_leaving_atom": 115}, {"atoms": "Si2–H5", "group": "H", "length_ang": 1.486, "bond_order": 0.89, "charge": -0.18, "angle_from_the_leaving_atom": 107}, {"atoms": "Si2–H6", "group": "H", "length_ang": 1.48, "bond_order": 0.92, "charge": -0.16, "angle_from_the_leaving_atom": 109}], "highest_filled_eV": -9.436, "lowest_empty_eV": 1.012}, "etchant_with_its_waters": {"molecules": "F⁻ + 3 H₂O", "highest_filled_eV": -11.043, "imaginary_modes_counted_as_real_per_cm": ["44i"]}}, "mechanism": "associative: the centre takes a new group, and the bond breaks afterwards", "lowest_path_found": [{"point": "the reactants' complex", "molecules": "SiH₅PO + F⁻ + 3 H₂O", "free_energy_at_25_C_kJ_per_mol": {"ωB97M-V": 22.5, "PBE0-D3(BJ)": 17.4, "r²SCAN-D4": 15.4, "LC-ωPBE-D3(BJ)": 24.7, "CCSD(T)": 24.0, "ωB97M-V in C-PCM": 18.8}, "energy_without_thermal_terms_by_ωB97M-V_kJ_per_mol": -41.4, "centre": "Si2", "centre's_charge": 1.02, "centre's_neighbours": [{"atoms": "Si2–P3", "group": "PH₂, which leaves", "length_ang": 2.272, "bond_order": 0.93, "charge": -0.19}, {"atoms": "Si2–O1", "group": "OH", "length_ang": 1.643, "bond_order": 0.79, "charge": -0.96, "hydrogen_bonds_accepted": 0, "angle_from_the_leaving_atom": 111}, {"atoms": "Si2–H9", "group": "H", "length_ang": 1.488, "bond_order": 0.89, "charge": -0.19, "angle_from_the_leaving_atom": 106}, {"atoms": "Si2–H10", "group": "H", "length_ang": 1.483, "bond_order": 0.91, "charge": -0.17, "angle_from_the_leaving_atom": 112}], "imaginary_modes_counted_as_real_per_cm": ["11i"]}, {"point": "saddle 1", "what": "Between the two ends of its descents, Si2–F4 forms.", "unstable_mode_per_cm": "126i", "that_mode_mostly_changes": ["Si2–F4"], "free_energy_at_25_C_kJ_per_mol": {"ωB97M-V": 39.9, "PBE0-D3(BJ)": 44.7, "r²SCAN-D4": 37.7, "LC-ωPBE-D3(BJ)": 47.5, "CCSD(T)": 44.6, "ωB97M-V in C-PCM": 36.9}, "energy_without_thermal_terms_by_ωB97M-V_kJ_per_mol": -28.8, "centre": "Si2", "centre's_charge": 1.03, "centre's_neighbours": [{"atoms": "Si2–P3", "group": "PH₂, which leaves", "length_ang": 2.272, "bond_order": 0.93, "charge": -0.2}, {"atoms": "Si2–O1", "group": "OH", "length_ang": 1.679, "bond_order": 0.72, "charge": -0.92, "hydrogen_bonds_accepted": 0, "angle_from_the_leaving_atom": 117}, {"atoms": "Si2–F4", "group": "F", "length_ang": 2.211, "bond_order": 0.18, "charge": -0.68, "hydrogen_bonds_accepted": 2, "angle_from_the_leaving_atom": 82}, {"atoms": "Si2–H9", "group": "H", "length_ang": 1.483, "bond_order": 0.87, "charge": -0.2, "angle_from_the_leaving_atom": 118}, {"atoms": "Si2–H10", "group": "H", "length_ang": 1.508, "bond_order": 0.84, "charge": -0.24, "angle_from_the_leaving_atom": 100}]}, {"point": "intermediate 1", "what": "an adduct", "molecules": "SiH₅POF⁻ + 3 H₂O", "free_energy_at_25_C_kJ_per_mol": {"ωB97M-V": 28.1, "PBE0-D3(BJ)": 33.8, "r²SCAN-D4": 28.8, "LC-ωPBE-D3(BJ)": 34.5, "CCSD(T)": 31.9, "ωB97M-V in C-PCM": 21.8}, "energy_without_thermal_terms_by_ωB97M-V_kJ_per_mol": -42.0, "centre": "Si2", "centre's_charge": 1.05, "centre's_neighbours": [{"atoms": "Si2–P3", "group": "PH₂, which leaves", "length_ang": 2.295, "bond_order": 0.9, "charge": -0.24}, {"atoms": "Si2–O1", "group": "OH", "length_ang": 1.794, "bond_order": 0.53, "charge": -0.92, "hydrogen_bonds_accepted": 1, "angle_from_the_leaving_atom": 94}, {"atoms": "Si2–F4", "group": "F", "length_ang": 1.844, "bond_order": 0.37, "charge": -0.67, "hydrogen_bonds_accepted": 1, "angle_from_the_leaving_atom": 87}, {"atoms": "Si2–H9", "group": "H", "length_ang": 1.485, "bond_order": 0.88, "charge": -0.21, "angle_from_the_leaving_atom": 120}, {"atoms": "Si2–H10", "group": "H", "length_ang": 1.489, "bond_order": 0.88, "charge": -0.21, "angle_from_the_leaving_atom": 119}]}, {"point": "saddle 2", "what": "Between the two ends of its descents, Si2–P3 breaks.", "unstable_mode_per_cm": "63i", "that_mode_mostly_changes": ["Si2–P3"], "free_energy_at_25_C_kJ_per_mol": {"ωB97M-V": 41.4, "PBE0-D3(BJ)": 43.6, "r²SCAN-D4": 39.1, "LC-ωPBE-D3(BJ)": 57.2, "CCSD(T)": 41.5, "ωB97M-V in C-PCM": 29.3}, "energy_without_thermal_terms_by_ωB97M-V_kJ_per_mol": -19.0, "centre": "Si2", "centre's_charge": 1.38, "centre's_neighbours": [{"atoms": "Si2–P3", "group": "PH₂, which leaves", "length_ang": 3.207, "bond_order": 0.21, "charge": -0.61}, {"atoms": "Si2–O1", "group": "OH", "length_ang": 1.637, "bond_order": 0.78, "charge": -0.94, "hydrogen_bonds_accepted": 0, "angle_from_the_leaving_atom": 87}, {"atoms": "Si2–F4", "group": "F", "length_ang": 1.658, "bond_order": 0.54, "charge": -0.63, "hydrogen_bonds_accepted": 0, "angle_from_the_leaving_atom": 173}, {"atoms": "Si2–H9", "group": "H", "length_ang": 1.471, "bond_order": 0.86, "charge": -0.21, "angle_from_the_leaving_atom": 74}, {"atoms": "Si2–H10", "group": "H", "length_ang": 1.472, "bond_order": 0.86, "charge": -0.21, "angle_from_the_leaving_atom": 78}], "other_imaginary_modes_counted_as_real_per_cm": ["8i"]}, {"point": "intermediate 2", "what": "an intermediate with the bond broken and a new group on the centre", "molecules": "SiH₃OF + H₂P⁻ + 3 H₂O", "free_energy_at_25_C_kJ_per_mol": {"ωB97M-V": 29.2, "PBE0-D3(BJ)": 30.9, "r²SCAN-D4": 23.3, "LC-ωPBE-D3(BJ)": 44.8, "CCSD(T)": 26.6, "ωB97M-V in C-PCM": 19.1}, "energy_without_thermal_terms_by_ωB97M-V_kJ_per_mol": -26.6, "centre": "Si2", "centre's_charge": 1.43, "centre's_neighbours": [{"atoms": "Si2–P3", "group": "PH₂, which leaves", "length_ang": 4.033, "bond_order": 0, "charge": -0.61}, {"atoms": "Si2–O1", "group": "OH", "length_ang": 1.624, "bond_order": 0.83, "charge": -0.93, "hydrogen_bonds_accepted": 1, "angle_from_the_leaving_atom": 45}, {"atoms": "Si2–F4", "group": "F", "length_ang": 1.638, "bond_order": 0.59, "charge": -0.59, "hydrogen_bonds_accepted": 1, "angle_from_the_leaving_atom": 90}, {"atoms": "Si2–H9", "group": "H", "length_ang": 1.476, "bond_order": 0.88, "charge": -0.2, "angle_from_the_leaving_atom": 81}, {"atoms": "Si2–H10", "group": "H", "length_ang": 1.473, "bond_order": 0.89, "charge": -0.19, "angle_from_the_leaving_atom": 154}], "imaginary_modes_counted_as_real_per_cm": ["21i"]}, {"point": "saddle 3", "what": "Between the two ends of its descents, H8 moves from O1 to P3.", "unstable_mode_per_cm": "1065i", "that_mode_mostly_changes": ["O1–H8", "P3–H8"], "free_energy_at_25_C_kJ_per_mol": {"ωB97M-V": 31.6, "PBE0-D3(BJ)": 29.5, "r²SCAN-D4": 18.2, "LC-ωPBE-D3(BJ)": 43.8, "CCSD(T)": 30.3, "ωB97M-V in C-PCM": 21.7}, "energy_without_thermal_terms_by_ωB97M-V_kJ_per_mol": -13.9, "centre": "Si2", "centre's_charge": 1.42, "centre's_neighbours": [{"atoms": "Si2–P3", "group": "PH₂, which leaves", "length_ang": 4.001, "bond_order": 0, "charge": -0.45}, {"atoms": "Si2–O1", "group": "OH", "length_ang": 1.609, "bond_order": 0.89, "charge": -0.98, "hydrogen_bonds_accepted": 1, "angle_from_the_leaving_atom": 41}, {"atoms": "Si2–F4", "group": "F", "length_ang": 1.639, "bond_order": 0.58, "charge": -0.61, "hydrogen_bonds_accepted": 0, "angle_from_the_leaving_atom": 102}, {"atoms": "Si2–H9", "group": "H", "length_ang": 1.481, "bond_order": 0.86, "charge": -0.22, "angle_from_the_leaving_atom": 78}, {"atoms": "Si2–H10", "group": "H", "length_ang": 1.479, "bond_order": 0.88, "charge": -0.21, "angle_from_the_leaving_atom": 148}], "other_changing_bonds": [{"atoms": "O1–H8", "length_ang": 1.193, "bond_order": 0.44}, {"atoms": "P3–H8", "length_ang": 1.784, "bond_order": 0.48}], "other_imaginary_modes_counted_as_real_per_cm": ["13i"]}, {"point": "the products' complex", "molecules": "SiH₂OF⁻ + H₃P + 3 H₂O", "free_energy_at_25_C_kJ_per_mol": {"ωB97M-V": -41.9, "PBE0-D3(BJ)": -27.3, "r²SCAN-D4": -42.1, "LC-ωPBE-D3(BJ)": -27.1, "CCSD(T)": -40.9, "ωB97M-V in C-PCM": -46.3}, "energy_without_thermal_terms_by_ωB97M-V_kJ_per_mol": -96.0, "centre": "Si2", "centre's_charge": 1.4, "centre's_neighbours": [{"atoms": "Si2–P3", "group": "PH₃, which leaves", "length_ang": 3.967, "bond_order": 0, "charge": 0.03}, {"atoms": "Si2–O1", "group": "O", "length_ang": 1.583, "bond_order": 1.0, "charge": -1.08, "hydrogen_bonds_accepted": 2}, {"atoms": "Si2–F4", "group": "F", "length_ang": 1.65, "bond_order": 0.56, "charge": -0.62, "hydrogen_bonds_accepted": 0}, {"atoms": "Si2–H9", "group": "H", "length_ang": 1.488, "bond_order": 0.84, "charge": -0.24}, {"atoms": "Si2–H10", "group": "H", "length_ang": 1.49, "bond_order": 0.84, "charge": -0.24}]}], "barrier": {"at_25_C_kJ_per_mol": {"ωB97M-V": 41.4, "PBE0-D3(BJ)": 44.7, "r²SCAN-D4": 39.1, "LC-ωPBE-D3(BJ)": 57.2, "CCSD(T)": 44.6, "ωB97M-V in C-PCM": 36.9}, "range_over_the_methods_kJ_per_mol": 20.3, "that_range_as_percent_of_ωB97M-V's_barrier": 49, "by_ωB97M-V_it_runs": "from the separate reactants to saddle 2", "its_parts_by_ωB97M-V_kJ_per_mol": {"energy_in_a_vacuum": -96.3, "the_continuum": 77.3, "zero_point_energy": 8.4, "thermal_enthalpy": -2.2, "minus_T_times_entropy": 54.2}, "the_same_rise_by_the_structures'_B3LYP-D4_kJ_per_mol": 61.1}, "rates": [{"celsius": 25, "barrier_by_ωB97M-V_kJ_per_mol": 41.4, "log10_of_the_rate_per_second_with_1_mol_per_L_of_etchant": {"ωB97M-V": 5.5, "PBE0-D3(BJ)": 5.0, "r²SCAN-D4": 5.9, "LC-ωPBE-D3(BJ)": 2.8, "CCSD(T)": 5.0, "ωB97M-V in C-PCM": 6.3}, "log10_of_the_dilute_rate_constant_from_the_separate_reactants_by_ωB97M-V_L_per_mol_s": 5.5}, {"celsius": 80, "barrier_by_ωB97M-V_kJ_per_mol": 51.1, "log10_of_the_rate_per_second_with_1_mol_per_L_of_etchant": {"ωB97M-V": 5.3, "PBE0-D3(BJ)": 4.7, "r²SCAN-D4": 5.7, "LC-ωPBE-D3(BJ)": 3.0, "CCSD(T)": 4.7, "ωB97M-V in C-PCM": 5.9}}], "net_reaction": {"about": "That bond's reaction with the neutral reagent, between separate molecules in the continuum with no explicit water, each at 1 mol/L but for water, which is pure. Against eight measured equilibria, ωB97M-V's net reactions are 28 kJ/mol (109%) too favourable for the four in which HF replaces a borate's OH, and 6 (47%) off on average for the rest. Against the NBS tables (Wagman et al., J. Phys. Chem. Ref. Data 11, Suppl. 2, 1982), ωB97M-V in SMD hydrates a lone HF 14 kJ/mol (43%) too weakly, and a water 4 kJ/mol (16%) too strongly, which by itself makes the side with HF too high.", "smiles": "F + O[SiH2]P >> O[SiH2]F + P", "free_energy_at_25_C_kJ_per_mol": {"ωB97M-V": -122.3, "PBE0-D3(BJ)": -104.7, "r²SCAN-D4": -118.5, "LC-ωPBE-D3(BJ)": -111.8, "CCSD(T)": -119.6, "ωB97M-V in C-PCM": -125.1}, "energy_without_thermal_terms_by_ωB97M-V_kJ_per_mol": -116.3}, "starts_in_the_search": 8751, "series": ["SiH₂(OH) bound to a dopant, in which what changes is the group that leaves", "SiH₂(OH)–PH₂ with each etchant"], "structures_ang": {"the separate cluster": ["O -0.618 0.122 1.534", "Si -0.725 0.323 -0.113", "P 1.170 -0.097 -1.269", "H -0.340 -0.743 1.875", "H -1.784 -0.552 -0.681", "H -1.094 1.745 -0.291", "H 2.025 0.583 -0.359", "H 1.367 -1.383 -0.695"], "the reactants' complex": ["O -1.405 0.535 1.615", "Si -1.353 1.520 0.301", "P -2.004 0.401 -1.566", "F 0.252 -1.359 1.654", "O 0.176 -2.225 -0.812", "O 2.527 -0.738 -1.308", "O 2.404 0.089 1.387", "H -0.757 -0.246 1.647", "H 0.025 2.012 0.027", "H -2.235 2.675 0.598", "H -3.401 0.546 -1.355", "H -1.876 1.521 -2.432", "H 0.178 -1.931 0.140", "H -0.524 -1.690 -1.225", "H 1.719 -1.297 -1.259", "H 2.586 -0.370 -0.399", "H 1.579 -0.453 1.536", "H 2.111 1.010 1.451"], "saddle 1": ["O -2.526 1.863 -0.234", "Si -2.395 0.227 0.118", "P -1.014 -0.366 1.821", "F -0.462 0.566 -0.901", "O 0.858 -1.627 -1.640", "O 3.110 -0.867 -0.055", "O 1.697 1.473 0.242", "H -1.742 2.172 -0.715", "H -2.536 -0.719 -1.016", "H -3.727 0.101 0.813", "H -1.910 -1.275 2.446", "H -0.264 -1.358 1.143", "H 0.315 -0.838 -1.398", "H 1.693 -1.481 -1.148", "H 2.674 0.011 0.089", "H 3.911 -0.668 -0.562", "H 0.844 1.170 -0.177", "H 1.475 1.615 1.175"], "intermediate 1": ["O 0.393 -1.670 1.414", "Si -0.966 -1.039 0.426", "P 0.221 -1.128 -1.535", "F -2.311 -0.225 -0.537", "O 2.290 0.242 1.270", "O 1.123 2.525 0.064", "O -1.427 2.229 -1.159", "H 0.711 -2.548 1.154", "H -0.944 0.195 1.253", "H -1.917 -2.135 0.758", "H 0.868 -2.375 -1.315", "H -0.800 -1.658 -2.368", "H 2.528 0.493 2.175", "H 1.634 -0.501 1.373", "H 0.250 2.325 -0.334", "H 1.450 1.685 0.455", "H -1.295 2.245 -2.119", "H -1.809 1.339 -0.974"], "saddle 2": ["O -0.468 1.592 -1.885", "Si -0.981 0.395 -2.877", "P -0.718 -1.550 -0.341", "F -1.086 1.247 -4.295", "O 1.197 -1.361 2.348", "O -0.469 1.481 0.815", "O 2.005 1.254 2.065", "H 0.536 -1.453 1.601", "H 0.022 -0.620 -3.237", "H -2.371 -0.053 -2.697", "H -1.756 -2.506 -0.142", "H 0.220 -2.500 -0.840", "H 0.676 -1.506 3.153", "H -0.446 1.523 -0.895", "H 0.418 1.562 1.239", "H -0.614 0.510 0.798", "H 1.770 0.310 2.252", "H 2.065 1.676 2.936"], "intermediate 2": ["O 0.651 -1.004 -1.583", "Si 2.068 -0.214 -1.511", "P -1.816 0.812 -1.152", "F 2.350 0.273 0.027", "O -1.793 1.242 2.080", "O 0.532 -0.235 2.316", "O -0.003 -2.531 0.778", "H -1.710 2.182 2.304", "H 2.071 1.031 -2.305", "H 3.164 -1.138 -1.846", "H -2.943 0.292 -1.853", "H -1.651 1.933 -2.017", "H -1.932 1.228 1.093", "H -0.216 -0.418 -1.534", "H 1.160 0.125 1.668", "H -0.269 0.339 2.241", "H 0.140 -1.775 1.391", "H 0.198 -2.144 -0.097"], "saddle 3": ["O -0.557 -1.901 -0.009", "Si 0.673 -2.568 -0.803", "P 0.039 0.023 2.180", "F 1.194 -1.573 -1.997", "O 0.059 3.036 0.880", "O -0.165 2.022 -1.674", "O -2.091 -0.013 -1.405", "H -0.314 -1.170 0.902", "H 1.865 -2.771 0.053", "H 0.271 -3.808 -1.502", "H 1.229 -0.529 2.735", "H -0.803 -0.418 3.240", "H 0.895 3.489 1.073", "H 0.092 2.204 1.419", "H 0.674 1.584 -1.886", "H -0.030 2.404 -0.772", "H -1.429 0.707 -1.509", "H -1.601 -0.717 -0.926"], "the products' complex": ["O 1.263 -0.251 0.723", "Si 2.352 -0.933 -0.202", "P -1.165 -0.540 -1.996", "F 2.562 -0.097 -1.608", "O -0.892 -1.353 1.743", "O 0.238 2.149 0.391", "O -1.952 1.252 1.927", "H -1.925 0.096 -0.981", "H 1.995 -2.302 -0.664", "H 3.726 -0.950 0.374", "H -0.377 0.604 -2.283", "H -2.113 -0.286 -3.024", "H -1.344 -1.829 1.031", "H -0.055 -0.985 1.319", "H -0.048 2.200 -0.534", "H 0.669 1.243 0.475", "H -1.246 1.678 1.391", "H -1.687 0.305 1.918"]}, "run_times": ["search by a learned potential (OrbMol-v2) plus a model of solvation, 2 runs (10 to 18 atoms): 170 to 1,072 s each on 16 vCPUs (Intel Xeon).", "convergence of saddles, with the descents to their ends, by B3LYP-D4 in C-PCM water, in PySCF, 3 runs (18 atoms): 394 to 516 s each on 4 vCPUs (AMD EPYC, Intel Xeon).", "relaxation of the lowest candidates by B3LYP-D4 in C-PCM water, in PySCF, 9 runs (2 to 18 atoms): 12 to 434 s each on 4 vCPUs (AMD EPYC, Intel Xeon).", "vibrations by B3LYP-D4 in C-PCM water, in PySCF, 7 runs (18 atoms): 142 to 278 s each on 16 vCPUs (AMD EPYC, Intel Xeon).", "search by a learned potential (OrbMol-v2) plus a model of solvation, 4 runs (2 to 8 atoms): 11 to 99 s each on 4 vCPUs (AMD EPYC).", "vibrations by B3LYP-D4 in C-PCM water, in PySCF, 5 runs (2 to 10 atoms): 7 to 75 s each on 4 vCPUs (AMD EPYC, Intel Xeon).", "def2-TZVPD single points in PySCF, in four functionals in SMD water, and in ωB97M-V also in C-PCM and a vacuum, 12 runs (2 to 18 atoms): 11 to 331 s each on 4 vCPUs (AMD EPYC, Intel Xeon)."]}